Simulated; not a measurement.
{"formula": "Zr3InN", "space_group": "R-3c", "property": "relaxed structure and formation energy", "method": {"name": "r²SCAN", "program": "dft", "known_error": "On compounds other than oxides and halides in our tests, it missed measured formation enthalpies by 0.06 eV per atom and volumes by 1.6% on average. Its competing phases and elements may have used any of our builds. Put on one zero, their energies agreed within 0.13 meV per atom in nine of ten, but about one magnetic run in fifty ended in another state."}, "notes": ["A learned potential took the relaxation's first steps, and DFT finished it. No distortion of lower symmetry was looked for, except any that an order of spins or orbitals brings, so the crystal may be unstable against one.", "The hull is built from a list of measured and predicted phases of these elements, in the same method. Most of those were relaxed by a learned potential and then loosely by DFT, which in a few left the potential's cell as it was.", "In our tests the cohesive energies of 22 transition metals missed by 0.4 eV per atom on average, and a compound carries its elements' errors in proportion.", "The states at the Fermi level are averaged over about 0.1 eV.", "The formation energy is relative to ω-Zr (lower in r²SCAN than its usual form), tetragonal In and N₂ molecules."], "caution": "Some of these results are doubtful; see the notes after them.", "structure": {"cell": {"a": 6.461, "c": 15.208}, "sites": [["Zr", "18e", 0.4722, 0, 0.25], ["In", "6a", 0, 0, 0.25], ["N", "6b", 0, 0, 0]], "relaxed_in": "r²SCAN", "before_relaxation": {"source": "a calculated one from the Alexandria database", "space_group": "R-3c", "cell": {"a": 6.479, "c": 15.367}, "sites": [["Zr", "18e", 0.4766, 0, 0.25], ["In", "6a", 0, 0, 0.25], ["N", "6b", 0, 0, 0]]}}, "values": {"formation_energy_eV_per_atom": -0.967, "energy_above_hull_meV_per_atom": 93, "cohesive_energy_eV_per_atom": 5.82, "band_gap_eV": 0.0, "states_at_fermi_level_per_eV_per_atom": 0.59, "unenhanced_sommerfeld_coefficient_mJ_per_K2_per_mol_of_atoms": 1.39, "density_g_per_cm3": 7.29, "volume_Å3_per_atom": 18.33, "magnetic_order": "none", "dimensions_of_bonding": 3, "is_polar": false, "nearest_neighbours_Å": {"Zr–N": 2.26, "Zr–In": 3.05}, "neighbours": {"Zr": "2 N at 2.26 Å (171° apart), 4 In (1 at 3.05, 2 at 3.15 and 1 at 3.41 Å) and 8 Zr (4 at 3.15 and 4 at 3.25 Å)", "In": "12 Zr (3 at 3.05, 6 at 3.15 and 3 at 3.41 Å)", "N": "6 Zr at 2.26 Å [NZr₆ octahedron]"}, "lowest_mixture_of_other_formulas": [{"formula": "Zr2N", "space_group": "P4_2/mnm", "share_of_atoms": 0.36, "formation_energy_eV_per_atom": -1.38, "structure_is_from": "the Materials Project"}, {"formula": "Zr5In3", "space_group": "I4/mcm", "share_of_atoms": 0.32, "formation_energy_eV_per_atom": -0.375, "structure_is_by_analogy": true}, {"formula": "Zr2InN", "space_group": "P6_3/mmc", "share_of_atoms": 0.32, "formation_energy_eV_per_atom": -1.223, "structure_is_from": "the Materials Project"}], "energy_above_that_mixture_meV_per_atom": 41}, "notes_on_the_results": {"notes": ["In a separate calculation of its elastic constants at 0 K, a strain lowered the structure's energy, so it came out mechanically unstable. These values are for it undistorted.", "The crystal lies 93 meV per atom above another structure of this formula, one built by analogy with a form of Zr₃AlN, in space group Cmcm. That structure has a formation energy of −1.060 eV per atom and 18.5 Å³ per atom, and is listed with 10 atoms in its primitive cell. On its own mesh of k-points, that structure's gap is zero in r²SCAN.", "No lower state came from starting with parallel or opposed spins."]}, "run_times": {"relaxation_and_ground_state": ["The learned potential PET-MAD, first guess at the structure, which DFT may not use (10 atoms): 13 s on 4 vCPUs (Intel Xeon).", "r²SCAN single point, 7 runs (10 atoms): from 6 s (6×6×6 k-mesh, light settings) to 42 s (6×6×6 k-mesh, spin-polarised, light settings) on 4 vCPUs, summing to 2.1 min.", "r²SCAN single point, 4 runs (spin-polarised, light settings): from 7 s to 28 s (both of those: 20 atoms, 108 k-points) on 16 vCPUs, summing to 71 s.", "r²SCAN relaxation, 2 runs (10 atoms): 6 s (6×6×6 k-mesh, 6 steps) and 18 s (8×8×8 k-mesh, 5 steps) on 16 vCPUs.", "r²SCAN single point with band energies (10 atoms, 7×7×7 k-mesh, bands at 162 k-points): 13 s on 16 vCPUs (Intel Xeon).", "Together these used 38 vCPU-minutes."]}}